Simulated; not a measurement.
{"material": "amorphous Al₀.₈Hf₀.₂O₁.₆ on 4H-SiC", "family": "amorphous insulators on GaN and silicon carbide", "design": {"channel": "4H-SiC", "host": "Al", "guest": "Hf", "share": 0.2, "nitrogen": 0}, "what": "one periodic stack of amorphous Al₀.₈Hf₀.₂O₁.₆ and 4H-SiC(0001), with two interfaces", "formula": "Al32Hf8C120H24O76Si120", "method": "Quenched from the melt with the learned potential PET-MAD, and partly relaxed in r²SCAN with the channel's inner planes held. The barriers use this stack's line-up, HSE06 edges for the channel, and dielectric-dependent PBE0 edges for the vibrating glass. The channel is two mirrored halves, whose backs are capped with hydrogen and face each other across a gap.", "check_against_measurements": {"summary": "Barriers for holes were compared with 18 photoemission values from three groups, mostly of simple oxides on GaN. A change of insulator within one group's values was 0.63 eV off, against 1.03 eV for predicting no change, but among the metal oxides alone it was hardly better than predicting no change. Barriers for electrons failed the same check (1.6 eV off, no better than no change), and oxynitrides, the interface's own dipole and the other properties are unchecked.", "properties": {"barrier for holes": {"bar": "missed, with an error in a change of 0.63 eV, where 0.5 was allowed and predicting no change gives 1.03", "least_change_taken_as_resolved": "0.65 eV"}}, "failed": {"barrier for electrons": "an error in a change of 1.63 eV, against a bar of 0.50 and 1.60 for predicting no change"}}, "known_limit": "Against 12 measured cases on GaN and SiC, ten of this method's conduction edges were within about 0.8 eV, as often high as low. MgO's was about 3 eV too low, and that of an oxide of Al and Ti 1.5 eV too high. So a change in the barrier for electrons between insulators was no better than predicting none.", "caveats": ["By our own rule, a cell is partly crystallised if its cations' strongest Bragg peak is over half a perfect crystal's. Glassy ones have 0.15 to 0.4 of it, and some lie between.", "The hybrid's gaps of these glasses can miss those of real films by about 2 eV either way. Silica's is 9.9 eV against a measured 8.9 (Afanas'ev and Stesmans, 2000), and MgO's barriers on GaN are 2.3 eV for holes and 0.1 for electrons, against a measured 1.2 and 2.8 (Supardan and colleagues, 2019)."], "against_photoemission": "This very pair wasn't compared. In the check's Al₂O₃ on 4H-SiC, the insulator's conduction edge over the channel's valence edge is 0.82 eV below one group's measured value, and the barrier for holes is 0.71 eV above one group's measured value. This design may miss by another amount.", "quench_ps": 14.1, "partly_crystallised": false, "strongest_bragg_peak_of_the_cations": 0.203, "barriers_ev": {"electrons": 1.164, "holes": 2.779}, "r2scan_gap_at_one_k_point_ev": 2.154, "largest_force_left_ev_angstrom": 0.072, "structure_from_learned_potential": {"lattice_angstrom": [[9.228, 5.328, 0.0], [-9.228, 5.328, 0.0], [0.0, 0.0, 44.68]], "sites_fractional": [["Si", 0.001, 0.4973, 0.6153], ["Si", 0.1745, 0.8411, 0.6133], ["Si", 0.003, 0.0023, 0.6135], ["Si", 0.168, 0.336, 0.6133], ["Si", 0.3397, 0.6688, 0.6142], ["Si", 0.3414, 0.1729, 0.6128], ["Si", 0.5042, 0.4996, 0.6127], ["Si", 0.6674, 0.8325, 0.6139], ["Si", 0.5044, 0.001, 0.6116], ["Si", 0.6727, 0.3401, 0.6126], ["Si", 0.84, 0.6721, 0.6141], ["Si", 0.833, 0.1709, 0.6155], ["C", 0.1702, 0.6681, 0.6019], ["C", 0.3382, 0.0051, 0.5987], ["C", 0.1701, 0.1692, 0.6], ["C", 0.3367, 0.5015, 0.5995], ["C", 0.5026, 0.8321, 0.5987], ["C", 0.5043, 0.3363, 0.5987], ["C", 0.6707, 0.6676, 0.5997], ["C", 0.8347, 0.0023, 0.6014], ["C", 0.6698, 0.1703, 0.599], ["C", 0.8412, 0.5064, 0.5996], ["C", 0.0053, 0.8376, 0.5994], ["C", 0.001, 0.3336, 0.5996], ["Si", 0.1669, 0.6665, 0.5579], ["Si", 0.3339, 0.001, 0.5567], ["Si", 0.1669, 0.1669, 0.5572], ["Si", 0.3338, 0.5005, 0.5571], ["Si", 0.5003, 0.8324, 0.5568], ["Si", 0.5006, 0.3337, 0.5566], ["Si", 0.6673, 0.6667, 0.5572], ["Si", 0.8333, 0.0006, 0.5578], ["Si", 0.6676, 0.1675, 0.5571], ["Si", 0.8352, 0.5014, 0.5573], ["Si", 0.0007, 0.8339, 0.5571], ["Si", 0.9996, 0.3332, 0.5574], ["C", 0.1667, 0.5, 0.543], ["C", 0.3333, 0.8333, 0.543], ["C", 0.1667, 1.0, 0.543], ["C", 0.3333, 0.3333, 0.543], ["C", 0.5, 0.6667, 0.543], ["C", 0.5, 0.1667, 0.543], ["C", 0.6667, 0.5, 0.543], ["C", 0.8333, 0.8333, 0.543], ["C", 0.6667, 1.0, 0.543], ["C", 0.8333, 0.3333, 0.543], ["C", 0.0, 0.6667, 0.543], ["C", 0.0, 0.1667, 0.543], ["Si", 0.1667, 0.5, 0.5006], ["Si", 0.3333, 0.8333, 0.5006], ["Si", 0.1667, 1.0, 0.5006], ["Si", 0.3333, 0.3333, 0.5006], ["Si", 0.5, 0.6667, 0.5006], ["Si", 0.5, 0.1667, 0.5006], ["Si", 0.6667, 0.5, 0.5006], ["Si", 0.8333, 0.8333, 0.5006], ["Si", 0.6667, 1.0, 0.5006], ["Si", 0.8333, 0.3333, 0.5006], ["Si", 0.0, 0.6667, 0.5006], ["Si", 0.0, 0.1667, 0.5006], ["C", 0.1667, 0.6667, 0.4865], ["C", 0.3333, 0.0, 0.4865], ["C", 0.1667, 0.1667, 0.4865], ["C", 0.3333, 0.5, 0.4865], ["C", 0.5, 0.8333, 0.4865], ["C", 0.5, 0.3333, 0.4865], ["C", 0.6667, 0.6667, 0.4865], ["C", 0.8333, 0.0, 0.4865], ["C", 0.6667, 0.1667, 0.4865], ["C", 0.8333, 0.5, 0.4865], ["C", 0.0, 0.8333, 0.4865], ["C", 0.0, 0.3333, 0.4865], ["Si", 0.1667, 0.6667, 0.4443], ["Si", 0.3333, 0.0, 0.4443], ["Si", 0.1667, 0.1667, 0.4443], ["Si", 0.3333, 0.5, 0.4443], ["Si", 0.5, 0.8333, 0.4443], ["Si", 0.5, 0.3333, 0.4443], ["Si", 0.6667, 0.6667, 0.4443], ["Si", 0.8333, 0.0, 0.4443], ["Si", 0.6667, 0.1667, 0.4443], ["Si", 0.8333, 0.5, 0.4443], ["Si", 0.0, 0.8333, 0.4443], ["Si", 0.0, 0.3333, 0.4443], ["C", 1.0, 0.5, 0.4303], ["C", 0.1667, 0.8333, 0.4303], ["C", 0.0, 0.0, 0.4303], ["C", 0.1667, 0.3333, 0.4303], ["C", 0.3333, 0.6667, 0.4303], ["C", 0.3333, 0.1667, 0.4303], ["C", 0.5, 0.5, 0.4303], ["C", 0.6667, 0.8333, 0.4303], ["C", 0.5, 1.0, 0.4303], ["C", 0.6667, 0.3333, 0.4303], ["C", 0.8333, 0.6667, 0.4303], ["C", 0.8333, 0.1667, 0.4303], ["Si", 1.0, 0.5, 0.3879], ["Si", 0.1667, 0.8333, 0.3879], ["Si", 0.0, 0.0, 0.3879], ["Si", 0.1667, 0.3333, 0.3879], ["Si", 0.3333, 0.6667, 0.3879], ["Si", 0.3333, 0.1667, 0.3879], ["Si", 0.5, 0.5, 0.3879], ["Si", 0.6667, 0.8333, 0.3879], ["Si", 0.5, 1.0, 0.3879], ["Si", 0.6667, 0.3333, 0.3879], ["Si", 0.8333, 0.6667, 0.3879], ["Si", 0.8333, 0.1667, 0.3879], ["C", 0.1667, 0.6667, 0.3738], ["C", 0.3333, 0.0, 0.3738], ["C", 0.1667, 0.1667, 0.3738], ["C", 0.3333, 0.5, 0.3738], ["C", 0.5, 0.8333, 0.3738], ["C", 0.5, 0.3333, 0.3738], ["C", 0.6667, 0.6667, 0.3738], ["C", 0.8333, 0.0, 0.3738], ["C", 0.6667, 0.1667, 0.3738], ["C", 0.8333, 0.5, 0.3738], ["C", 0.0, 0.8333, 0.3738], ["C", 0.0, 0.3333, 0.3738], ["H", 0.1667, 0.6667, 0.3499], ["H", 0.3333, 0.0, 0.3499], ["H", 0.1667, 0.1667, 0.3499], ["H", 0.3333, 0.5, 0.3499], ["H", 0.5, 0.8333, 0.3499], ["H", 0.5, 0.3333, 0.3499], ["H", 0.6667, 0.6667, 0.3499], ["H", 0.8333, 0.0, 0.3499], ["H", 0.6667, 0.1667, 0.3499], ["H", 0.8333, 0.5, 0.3499], ["H", 0.0, 0.8333, 0.3499], ["H", 0.0, 0.3333, 0.3499], ["Si", 0.0032, 0.5081, 0.9967], ["Si", 0.1614, 0.8326, 1.0], ["Si", 0.9971, 0.9986, 0.9993], ["Si", 0.162, 0.3337, 1.0], ["Si", 0.3292, 0.6694, 0.0006], ["Si", 0.3327, 0.1742, 0.9993], ["Si", 0.4994, 0.5019, 0.001], ["Si", 0.6596, 0.834, 0.9987], ["Si", 0.4971, 0.0016, 0.0082], ["Si", 0.6667, 0.3392, 0.9991], ["Si", 0.8306, 0.6695, 0.9997], ["Si", 0.8307, 0.1687, 0.9978], ["C", 0.165, 0.6692, 0.0145], ["C", 0.3299, 0.0029, 0.013], ["C", 0.1636, 0.1671, 0.014], ["C", 0.3319, 0.5023, 0.0137], ["C", 0.4967, 0.8349, 0.0153], ["C", 0.5004, 0.3357, 0.0146], ["C", 0.6653, 0.67, 0.0139], ["C", 0.8294, 0.0014, 0.0126], ["C", 0.6651, 0.1704, 0.0134], ["C", 0.8341, 0.5035, 0.0129], ["C", 0.9968, 0.8329, 0.0144], ["C", 0.9961, 0.3366, 0.0125], ["Si", 0.1653, 0.6662, 0.0563], ["Si", 0.3319, 0.0004, 0.0569], ["Si", 0.1659, 0.1669, 0.056], ["Si", 0.3328, 0.5, 0.0562], ["Si", 0.4996, 0.8329, 0.0575], ["Si", 0.5002, 0.3342, 0.0564], ["Si", 0.6671, 0.6675, 0.0562], ["Si", 0.8332, 0.0004, 0.0554], ["Si", 0.6675, 0.1683, 0.0568], ["Si", 0.834, 0.5012, 0.0556], ["Si", 0.9988, 0.8324, 0.0563], ["Si", 0.9993, 0.3341, 0.0554], ["C", 0.1667, 0.5, 0.0703], ["C", 0.3333, 0.8333, 0.0703], ["C", 0.1667, 1.0, 0.0703], ["C", 0.3333, 0.3333, 0.0703], ["C", 0.5, 0.6667, 0.0703], ["C", 0.5, 0.1667, 0.0703], ["C", 0.6667, 0.5, 0.0703], ["C", 0.8333, 0.8333, 0.0703], ["C", 0.6667, 1.0, 0.0703], ["C", 0.8333, 0.3333, 0.0703], ["C", 0.0, 0.6667, 0.0703], ["C", 0.0, 0.1667, 0.0703], ["Si", 0.1667, 0.5, 0.1127], ["Si", 0.3333, 0.8333, 0.1127], ["Si", 0.1667, 1.0, 0.1127], ["Si", 0.3333, 0.3333, 0.1127], ["Si", 0.5, 0.6667, 0.1127], ["Si", 0.5, 0.1667, 0.1127], ["Si", 0.6667, 0.5, 0.1127], ["Si", 0.8333, 0.8333, 0.1127], ["Si", 0.6667, 1.0, 0.1127], ["Si", 0.8333, 0.3333, 0.1127], ["Si", 0.0, 0.6667, 0.1127], ["Si", 0.0, 0.1667, 0.1127], ["C", 0.1667, 0.6667, 0.1268], ["C", 0.3333, 0.0, 0.1268], ["C", 0.1667, 0.1667, 0.1268], ["C", 0.3333, 0.5, 0.1268], ["C", 0.5, 0.8333, 0.1268], ["C", 0.5, 0.3333, 0.1268], ["C", 0.6667, 0.6667, 0.1268], ["C", 0.8333, 0.0, 0.1268], ["C", 0.6667, 0.1667, 0.1268], ["C", 0.8333, 0.5, 0.1268], ["C", 0.0, 0.8333, 0.1268], ["C", 0.0, 0.3333, 0.1268], ["Si", 0.1667, 0.6667, 0.1691], ["Si", 0.3333, 0.0, 0.1691], ["Si", 0.1667, 0.1667, 0.1691], ["Si", 0.3333, 0.5, 0.1691], ["Si", 0.5, 0.8333, 0.1691], ["Si", 0.5, 0.3333, 0.1691], ["Si", 0.6667, 0.6667, 0.1691], ["Si", 0.8333, 0.0, 0.1691], ["Si", 0.6667, 0.1667, 0.1691], ["Si", 0.8333, 0.5, 0.1691], ["Si", 0.0, 0.8333, 0.1691], ["Si", 0.0, 0.3333, 0.1691], ["C", 1.0, 0.5, 0.183], ["C", 0.1667, 0.8333, 0.183], ["C", 0.0, 0.0, 0.183], ["C", 0.1667, 0.3333, 0.183], ["C", 0.3333, 0.6667, 0.183], ["C", 0.3333, 0.1667, 0.183], ["C", 0.5, 0.5, 0.183], ["C", 0.6667, 0.8333, 0.183], ["C", 0.5, 1.0, 0.183], ["C", 0.6667, 0.3333, 0.183], ["C", 0.8333, 0.6667, 0.183], ["C", 0.8333, 0.1667, 0.183], ["Si", 1.0, 0.5, 0.2254], ["Si", 0.1667, 0.8333, 0.2254], ["Si", 0.0, 0.0, 0.2254], ["Si", 0.1667, 0.3333, 0.2254], ["Si", 0.3333, 0.6667, 0.2254], ["Si", 0.3333, 0.1667, 0.2254], ["Si", 0.5, 0.5, 0.2254], ["Si", 0.6667, 0.8333, 0.2254], ["Si", 0.5, 1.0, 0.2254], ["Si", 0.6667, 0.3333, 0.2254], ["Si", 0.8333, 0.6667, 0.2254], ["Si", 0.8333, 0.1667, 0.2254], ["C", 0.1667, 0.6667, 0.2395], ["C", 0.3333, 0.0, 0.2395], ["C", 0.1667, 0.1667, 0.2395], ["C", 0.3333, 0.5, 0.2395], ["C", 0.5, 0.8333, 0.2395], ["C", 0.5, 0.3333, 0.2395], ["C", 0.6667, 0.6667, 0.2395], ["C", 0.8333, 0.0, 0.2395], ["C", 0.6667, 0.1667, 0.2395], ["C", 0.8333, 0.5, 0.2395], ["C", 0.0, 0.8333, 0.2395], ["C", 0.0, 0.3333, 0.2395], ["H", 0.1667, 0.6667, 0.2635], ["H", 0.3333, 0.0, 0.2635], ["H", 0.1667, 0.1667, 0.2635], ["H", 0.3333, 0.5, 0.2635], ["H", 0.5, 0.8333, 0.2635], ["H", 0.5, 0.3333, 0.2635], ["H", 0.6667, 0.6667, 0.2635], ["H", 0.8333, 0.0, 0.2635], ["H", 0.6667, 0.1667, 0.2635], ["H", 0.8333, 0.5, 0.2635], ["H", 0.0, 0.8333, 0.2635], ["H", 0.0, 0.3333, 0.2635], ["O", 0.3746, 0.5211, 0.9139], ["O", 0.6555, 0.704, 0.6987], ["O", 0.2101, 0.1966, 0.905], ["Al", 0.5612, 0.1627, 0.7822], ["Al", 0.0386, 0.8513, 0.8796], ["Al", 0.5262, 0.5548, 0.8924], ["O", 0.8888, 0.1975, 0.7561], ["O", 0.52, 0.0923, 0.7458], ["Al", 0.0386, 0.3874, 0.7555], ["O", 0.0954, 0.3556, 0.7187], ["O", 0.6176, 0.9468, 0.7136], ["O", 0.1863, 0.4531, 0.7827], ["Al", 0.1948, 0.8172, 0.6869], ["Al", 0.578, 0.7346, 0.8403], ["O", 0.4027, 0.2639, 0.8597], ["O", 0.3294, 0.684, 0.9647], ["O", 0.4991, 0.9805, 0.6469], ["Al", 0.704, 0.4954, 0.782], ["O", 0.9254, 0.9038, 0.906], ["O", 0.5759, 0.4348, 0.91], ["O", 0.6444, 0.9504, 0.9125], ["O", 0.0718, 0.017, 0.8539], ["O", 0.6662, 0.3427, 0.7617], ["O", 0.5081, 0.4947, 0.9641], ["Al", 0.182, 0.0552, 0.67], ["O", 0.9486, 0.0347, 0.8052], ["O", 0.6372, 0.7137, 0.9112], ["Al", 0.3126, 0.6514, 0.7882], ["Al", 0.63, 0.2761, 0.7233], ["Al", 0.1391, 0.3385, 0.8167], ["O", 0.6867, 0.362, 0.6481], ["O", 0.0126, 0.0009, 0.6511], ["O", 0.8309, 0.3961, 0.7084], ["Hf", 0.7204, 0.1567, 0.9214], ["O", 0.1636, 0.3328, 0.9638], ["O", 0.8089, 0.1702, 0.9622], ["Al", 0.4554, 0.9097, 0.7357], ["Al", 0.7923, 0.3167, 0.6705], ["Al", 0.9665, 0.8368, 0.9396], ["O", 0.5499, 0.3895, 0.7088], ["O", 0.6737, 0.3546, 0.9625], ["O", 0.8521, 0.6969, 0.6506], ["Al", 0.4023, 0.3565, 0.681], ["Hf", 0.3037, 0.3249, 0.9371], ["Al", 0.1966, 0.2007, 0.8666], ["O", 0.7237, 0.9248, 0.7674], ["O", 0.0429, 0.5346, 0.8652], ["O", 0.119, 0.6384, 0.6996], ["O", 0.2761, 0.7234, 0.9117], ["O", 0.588, 0.5833, 0.8564], ["O", 0.9492, 0.2841, 0.8151], ["O", 0.8572, 0.6617, 0.7157], ["O", 0.743, 0.8968, 0.8569], ["Hf", 0.1776, 0.4869, 0.6803], ["Hf", 0.2396, 0.7092, 0.8646], ["O", 0.0102, 0.5449, 0.7575], ["O", 0.249, 0.2592, 0.8104], ["Al", 0.9558, 0.57, 0.7207], ["O", 0.1944, 0.6753, 0.8128], ["O", 0.4855, 0.6909, 0.8028], ["O", 0.6564, 0.8148, 0.6507], ["O", 0.3439, 0.1847, 0.6503], ["Hf", 0.1476, 0.0516, 0.7905], ["Hf", 0.8878, 0.3544, 0.8535], ["O", 0.1703, 0.3473, 0.65], ["Al", 0.0928, 0.179, 0.7201], ["Hf", 0.8739, 0.8266, 0.6842], ["Al", 0.7447, 0.5794, 0.8384], ["Al", 0.4217, 0.2892, 0.8204], ["O", 0.3383, 0.1905, 0.9635], ["O", 0.8572, 0.2381, 0.8888], ["O", 0.6558, 0.6069, 0.7595], ["O", 0.0946, 0.9053, 0.6964], ["Al", 0.5617, 0.3053, 0.8815], ["Hf", 0.4673, 0.7391, 0.9291], ["O", 0.5679, 0.1794, 0.9041], ["O", 0.1365, 0.1323, 0.7537], ["O", 0.9162, 0.0247, 0.71], ["O", 0.1599, 0.3385, 0.8551], ["Al", 0.6482, 0.7476, 0.7811], ["O", 0.0839, 0.8456, 0.7851], ["O", 0.1919, 0.8706, 0.6497], ["O", 0.9912, 0.9767, 0.9638], ["O", 0.502, 0.4955, 0.6502], ["O", 0.2325, 0.2051, 0.6953], ["O", 0.3494, 0.6593, 0.6522], ["O", 0.0225, 0.5361, 0.9607], ["O", 0.619, 0.8173, 0.964], ["Al", 0.7576, 0.8853, 0.8962], ["O", 0.7391, 0.7472, 0.8137], ["O", 0.6726, 0.1211, 0.8028], ["O", 0.3633, 0.7598, 0.757], ["O", 0.819, 0.6667, 0.9611], ["O", 0.3728, 0.5099, 0.6938], ["Al", 0.7836, 0.0247, 0.7339], ["O", 0.8603, 0.5677, 0.8053], ["Al", 0.5152, 0.655, 0.6701], ["Al", 0.8903, 0.8992, 0.8358], ["Al", 0.5463, 0.0039, 0.683], ["O", 0.0274, 0.7458, 0.9148], ["O", 0.4383, 0.7306, 0.8621], ["Al", 0.0451, 0.6696, 0.7924], ["O", 0.7238, 0.4065, 0.8586], ["O", 0.2023, 0.8649, 0.8663], ["O", 0.1512, 0.8312, 0.9637], ["O", 0.5869, 0.4397, 0.8119], ["O", 0.9961, 0.4742, 0.6525], ["O", 0.3989, 0.142, 0.7981], ["O", 0.8943, 0.7426, 0.8542], ["Al", 0.6625, 0.5734, 0.7207], ["Al", 0.8298, 0.112, 0.7935], ["O", 0.8235, 0.1844, 0.6518], ["Al", 0.1343, 0.6928, 0.9377], ["Al", 0.6608, 0.4983, 0.9461], ["O", 0.3703, 0.9051, 0.7009], ["O", 0.6284, 0.1837, 0.691]]}, "structure_after_r2scan": {"lattice_angstrom": [[9.228, 5.328, 0.0], [-9.228, 5.328, 0.0], [0.0, 0.0, 44.68]], "sites_fractional": [["Si", 0.0007, 0.4929, 0.6153], ["Si", 0.1741, 0.8367, 0.6132], ["Si", 0.0024, 0.9973, 0.6137], ["Si", 0.1669, 0.3306, 0.613], ["Si", 0.3384, 0.6638, 0.6145], ["Si", 0.3408, 0.1686, 0.6124], ["Si", 0.5033, 0.4948, 0.6125], ["Si", 0.6655, 0.8276, 0.6143], ["Si", 0.5036, 0.9967, 0.6118], ["Si", 0.6721, 0.3351, 0.6129], ["Si", 0.8389, 0.6672, 0.6138], ["Si", 0.833, 0.1663, 0.6151], ["C", 0.1696, 0.6645, 0.602], ["C", 0.3377, 0.0011, 0.5987], ["C", 0.1692, 0.1647, 0.5999], ["C", 0.336, 0.4975, 0.5995], ["C", 0.5016, 0.8283, 0.5989], ["C", 0.5043, 0.3323, 0.5986], ["C", 0.6696, 0.6639, 0.5997], ["C", 0.8341, 0.9976, 0.6016], ["C", 0.669, 0.166, 0.5989], ["C", 0.8399, 0.5017, 0.5996], ["C", 0.0049, 0.8333, 0.5993], ["C", 0.0008, 0.3299, 0.5993], ["Si", 0.1669, 0.6659, 0.5579], ["Si", 0.334, 0.0005, 0.5567], ["Si", 0.1666, 0.1661, 0.5572], ["Si", 0.3338, 0.4999, 0.5572], ["Si", 0.5001, 0.8317, 0.557], ["Si", 0.5007, 0.333, 0.5566], ["Si", 0.667, 0.6661, 0.5573], ["Si", 0.8331, 0.9997, 0.5579], ["Si", 0.6674, 0.1668, 0.5571], ["Si", 0.8351, 0.5006, 0.5574], ["Si", 0.0008, 0.8332, 0.5571], ["Si", 0.9995, 0.3325, 0.5573], ["C", 0.1667, 0.5, 0.543], ["C", 0.3333, 0.8333, 0.543], ["C", 0.1667, 1.0, 0.543], ["C", 0.3333, 0.3333, 0.543], ["C", 0.5, 0.6667, 0.543], ["C", 0.5, 0.1667, 0.543], ["C", 0.6667, 0.5, 0.543], ["C", 0.8333, 0.8333, 0.543], ["C", 0.6667, 1.0, 0.543], ["C", 0.8333, 0.3333, 0.543], ["C", 0.0, 0.6667, 0.543], ["C", 0.0, 0.1667, 0.543], ["Si", 0.1667, 0.5, 0.5006], ["Si", 0.3333, 0.8333, 0.5006], ["Si", 0.1667, 1.0, 0.5006], ["Si", 0.3333, 0.3333, 0.5006], ["Si", 0.5, 0.6667, 0.5006], ["Si", 0.5, 0.1667, 0.5006], ["Si", 0.6667, 0.5, 0.5006], ["Si", 0.8333, 0.8333, 0.5006], ["Si", 0.6667, 1.0, 0.5006], ["Si", 0.8333, 0.3333, 0.5006], ["Si", 0.0, 0.6667, 0.5006], ["Si", 0.0, 0.1667, 0.5006], ["C", 0.1667, 0.6667, 0.4865], ["C", 0.3333, 0.0, 0.4865], ["C", 0.1667, 0.1667, 0.4865], ["C", 0.3333, 0.5, 0.4865], ["C", 0.5, 0.8333, 0.4865], ["C", 0.5, 0.3333, 0.4865], ["C", 0.6667, 0.6667, 0.4865], ["C", 0.8333, 0.0, 0.4865], ["C", 0.6667, 0.1667, 0.4865], ["C", 0.8333, 0.5, 0.4865], ["C", 0.0, 0.8333, 0.4865], ["C", 0.0, 0.3333, 0.4865], ["Si", 0.1667, 0.6667, 0.4443], ["Si", 0.3333, 0.0, 0.4443], ["Si", 0.1667, 0.1667, 0.4443], ["Si", 0.3333, 0.5, 0.4443], ["Si", 0.5, 0.8333, 0.4443], ["Si", 0.5, 0.3333, 0.4443], ["Si", 0.6667, 0.6667, 0.4443], ["Si", 0.8333, 0.0, 0.4443], ["Si", 0.6667, 0.1667, 0.4443], ["Si", 0.8333, 0.5, 0.4443], ["Si", 0.0, 0.8333, 0.4443], ["Si", 0.0, 0.3333, 0.4443], ["C", 1.0, 0.5, 0.4303], ["C", 0.1667, 0.8333, 0.4303], ["C", 0.0, 0.0, 0.4303], ["C", 0.1667, 0.3333, 0.4303], ["C", 0.3333, 0.6667, 0.4303], ["C", 0.3333, 0.1667, 0.4303], ["C", 0.5, 0.5, 0.4303], ["C", 0.6667, 0.8333, 0.4303], ["C", 0.5, 1.0, 0.4303], ["C", 0.6667, 0.3333, 0.4303], ["C", 0.8333, 0.6667, 0.4303], ["C", 0.8333, 0.1667, 0.4303], ["Si", 1.0, 0.5, 0.3879], ["Si", 0.1667, 0.8333, 0.3879], ["Si", 0.0, 0.0, 0.3879], ["Si", 0.1667, 0.3333, 0.3879], ["Si", 0.3333, 0.6667, 0.3879], ["Si", 0.3333, 0.1667, 0.3879], ["Si", 0.5, 0.5, 0.3879], ["Si", 0.6667, 0.8333, 0.3879], ["Si", 0.5, 1.0, 0.3879], ["Si", 0.6667, 0.3333, 0.3879], ["Si", 0.8333, 0.6667, 0.3879], ["Si", 0.8333, 0.1667, 0.3879], ["C", 0.1667, 0.6667, 0.3738], ["C", 0.3333, 0.0, 0.3738], ["C", 0.1667, 0.1667, 0.3738], ["C", 0.3333, 0.5, 0.3738], ["C", 0.5, 0.8333, 0.3738], ["C", 0.5, 0.3333, 0.3738], ["C", 0.6667, 0.6667, 0.3738], ["C", 0.8333, 0.0, 0.3738], ["C", 0.6667, 0.1667, 0.3738], ["C", 0.8333, 0.5, 0.3738], ["C", 0.0, 0.8333, 0.3738], ["C", 0.0, 0.3333, 0.3738], ["H", 0.1667, 0.6667, 0.3499], ["H", 0.3333, 0.0, 0.3499], ["H", 0.1667, 0.1667, 0.3499], ["H", 0.3333, 0.5, 0.3499], ["H", 0.5, 0.8333, 0.3499], ["H", 0.5, 0.3333, 0.3499], ["H", 0.6667, 0.6667, 0.3499], ["H", 0.8333, 0.0, 0.3499], ["H", 0.6667, 0.1667, 0.3499], ["H", 0.8333, 0.5, 0.3499], ["H", 0.0, 0.8333, 0.3499], ["H", 0.0, 0.3333, 0.3499], ["Si", 0.0017, 0.505, 0.9972], ["Si", 0.1599, 0.8315, 0.0007], ["Si", 0.9978, 0.9978, 0.9986], ["Si", 0.162, 0.3314, 0.9993], ["Si", 0.3269, 0.6697, 0.0013], ["Si", 0.3326, 0.1716, 0.9999], ["Si", 0.4959, 0.5017, 0.0008], ["Si", 0.6592, 0.8316, 0.9993], ["Si", 0.4972, 0.0021, 0.0078], ["Si", 0.6647, 0.3452, 0.9974], ["Si", 0.8299, 0.6681, 0.9992], ["Si", 0.8281, 0.1663, 0.997], ["C", 0.163, 0.6681, 0.015], ["C", 0.329, 0.0009, 0.0136], ["C", 0.1632, 0.1658, 0.014], ["C", 0.3294, 0.5022, 0.0136], ["C", 0.4965, 0.8349, 0.0153], ["C", 0.4983, 0.3364, 0.0145], ["C", 0.6641, 0.6678, 0.0139], ["C", 0.8293, 0.0004, 0.012], ["C", 0.6642, 0.1728, 0.0121], ["C", 0.834, 0.5031, 0.0128], ["C", 0.9955, 0.8323, 0.0144], ["C", 0.995, 0.3335, 0.0119], ["Si", 0.165, 0.666, 0.0565], ["Si", 0.3319, 0.9998, 0.057], ["Si", 0.1658, 0.1666, 0.0559], ["Si", 0.3322, 0.4998, 0.0561], ["Si", 0.4995, 0.8331, 0.0575], ["Si", 0.5001, 0.3345, 0.0562], ["Si", 0.667, 0.6669, 0.0561], ["Si", 0.8334, 0.0003, 0.0552], ["Si", 0.6672, 0.1688, 0.0563], ["Si", 0.8338, 0.501, 0.0554], ["Si", 0.9984, 0.8322, 0.0562], ["Si", 0.999, 0.3331, 0.0551], ["C", 0.1667, 0.5, 0.0703], ["C", 0.3333, 0.8333, 0.0703], ["C", 0.1667, 1.0, 0.0703], ["C", 0.3333, 0.3333, 0.0703], ["C", 0.5, 0.6667, 0.0703], ["C", 0.5, 0.1667, 0.0703], ["C", 0.6667, 0.5, 0.0703], ["C", 0.8333, 0.8333, 0.0703], ["C", 0.6667, 1.0, 0.0703], ["C", 0.8333, 0.3333, 0.0703], ["C", 0.0, 0.6667, 0.0703], ["C", 0.0, 0.1667, 0.0703], ["Si", 0.1667, 0.5, 0.1127], ["Si", 0.3333, 0.8333, 0.1127], ["Si", 0.1667, 1.0, 0.1127], ["Si", 0.3333, 0.3333, 0.1127], ["Si", 0.5, 0.6667, 0.1127], ["Si", 0.5, 0.1667, 0.1127], ["Si", 0.6667, 0.5, 0.1127], ["Si", 0.8333, 0.8333, 0.1127], ["Si", 0.6667, 1.0, 0.1127], ["Si", 0.8333, 0.3333, 0.1127], ["Si", 0.0, 0.6667, 0.1127], ["Si", 0.0, 0.1667, 0.1127], ["C", 0.1667, 0.6667, 0.1268], ["C", 0.3333, 0.0, 0.1268], ["C", 0.1667, 0.1667, 0.1268], ["C", 0.3333, 0.5, 0.1268], ["C", 0.5, 0.8333, 0.1268], ["C", 0.5, 0.3333, 0.1268], ["C", 0.6667, 0.6667, 0.1268], ["C", 0.8333, 0.0, 0.1268], ["C", 0.6667, 0.1667, 0.1268], ["C", 0.8333, 0.5, 0.1268], ["C", 0.0, 0.8333, 0.1268], ["C", 0.0, 0.3333, 0.1268], ["Si", 0.1667, 0.6667, 0.1691], ["Si", 0.3333, 0.0, 0.1691], ["Si", 0.1667, 0.1667, 0.1691], ["Si", 0.3333, 0.5, 0.1691], ["Si", 0.5, 0.8333, 0.1691], ["Si", 0.5, 0.3333, 0.1691], ["Si", 0.6667, 0.6667, 0.1691], ["Si", 0.8333, 0.0, 0.1691], ["Si", 0.6667, 0.1667, 0.1691], ["Si", 0.8333, 0.5, 0.1691], ["Si", 0.0, 0.8333, 0.1691], ["Si", 0.0, 0.3333, 0.1691], ["C", 1.0, 0.5, 0.183], ["C", 0.1667, 0.8333, 0.183], ["C", 0.0, 0.0, 0.183], ["C", 0.1667, 0.3333, 0.183], ["C", 0.3333, 0.6667, 0.183], ["C", 0.3333, 0.1667, 0.183], ["C", 0.5, 0.5, 0.183], ["C", 0.6667, 0.8333, 0.183], ["C", 0.5, 1.0, 0.183], ["C", 0.6667, 0.3333, 0.183], ["C", 0.8333, 0.6667, 0.183], ["C", 0.8333, 0.1667, 0.183], ["Si", 1.0, 0.5, 0.2254], ["Si", 0.1667, 0.8333, 0.2254], ["Si", 0.0, 0.0, 0.2254], ["Si", 0.1667, 0.3333, 0.2254], ["Si", 0.3333, 0.6667, 0.2254], ["Si", 0.3333, 0.1667, 0.2254], ["Si", 0.5, 0.5, 0.2254], ["Si", 0.6667, 0.8333, 0.2254], ["Si", 0.5, 1.0, 0.2254], ["Si", 0.6667, 0.3333, 0.2254], ["Si", 0.8333, 0.6667, 0.2254], ["Si", 0.8333, 0.1667, 0.2254], ["C", 0.1667, 0.6667, 0.2395], ["C", 0.3333, 0.0, 0.2395], ["C", 0.1667, 0.1667, 0.2395], ["C", 0.3333, 0.5, 0.2395], ["C", 0.5, 0.8333, 0.2395], ["C", 0.5, 0.3333, 0.2395], ["C", 0.6667, 0.6667, 0.2395], ["C", 0.8333, 0.0, 0.2395], ["C", 0.6667, 0.1667, 0.2395], ["C", 0.8333, 0.5, 0.2395], ["C", 0.0, 0.8333, 0.2395], ["C", 0.0, 0.3333, 0.2395], ["H", 0.1667, 0.6667, 0.2635], ["H", 0.3333, 0.0, 0.2635], ["H", 0.1667, 0.1667, 0.2635], ["H", 0.3333, 0.5, 0.2635], ["H", 0.5, 0.8333, 0.2635], ["H", 0.5, 0.3333, 0.2635], ["H", 0.6667, 0.6667, 0.2635], ["H", 0.8333, 0.0, 0.2635], ["H", 0.6667, 0.1667, 0.2635], ["H", 0.8333, 0.5, 0.2635], ["H", 0.0, 0.8333, 0.2635], ["H", 0.0, 0.3333, 0.2635], ["O", 0.3561, 0.4983, 0.9147], ["O", 0.6565, 0.6853, 0.6987], ["O", 0.206, 0.1663, 0.9057], ["Al", 0.5648, 0.1363, 0.7826], ["Al", 0.0419, 0.8186, 0.8798], ["Al", 0.4934, 0.5299, 0.8887], ["O", 0.8914, 0.173, 0.7569], ["O", 0.5227, 0.0666, 0.7461], ["Al", 0.0399, 0.3631, 0.7556], ["O", 0.0954, 0.3351, 0.7188], ["O", 0.6174, 0.9256, 0.7132], ["O", 0.189, 0.4248, 0.7825], ["Al", 0.1941, 0.8019, 0.6868], ["Al", 0.5842, 0.6974, 0.8398], ["O", 0.398, 0.2214, 0.8594], ["O", 0.3225, 0.6879, 0.9649], ["O", 0.4967, 0.9748, 0.6469], ["Al", 0.7039, 0.4695, 0.7828], ["O", 0.924, 0.8739, 0.9066], ["O", 0.5336, 0.397, 0.9099], ["O", 0.6364, 0.9062, 0.9108], ["O", 0.0734, 0.9832, 0.8547], ["O", 0.6658, 0.3174, 0.7619], ["O", 0.4971, 0.5019, 0.9635], ["Al", 0.1831, 0.0398, 0.6694], ["O", 0.9482, 0.0022, 0.8058], ["O", 0.6342, 0.6632, 0.9141], ["Al", 0.3148, 0.623, 0.7878], ["Al", 0.6288, 0.2557, 0.7236], ["Al", 0.147, 0.311, 0.8169], ["O", 0.6855, 0.3513, 0.6485], ["O", 0.0135, 0.9913, 0.6513], ["O", 0.831, 0.3783, 0.7086], ["Hf", 0.7205, 0.116, 0.9194], ["O", 0.1682, 0.3246, 0.9633], ["O", 0.8024, 0.1593, 0.9609], ["Al", 0.4546, 0.8842, 0.7354], ["Al", 0.788, 0.302, 0.6707], ["Al", 0.9835, 0.8297, 0.9411], ["O", 0.5494, 0.3708, 0.7087], ["O", 0.6679, 0.3778, 0.9618], ["O", 0.8501, 0.6876, 0.6503], ["Al", 0.4015, 0.3417, 0.6806], ["Hf", 0.3031, 0.3037, 0.9365], ["Al", 0.1993, 0.1667, 0.8673], ["O", 0.7241, 0.9004, 0.7674], ["O", 0.0413, 0.4958, 0.8654], ["O", 0.1188, 0.6241, 0.7002], ["O", 0.2829, 0.7062, 0.9117], ["O", 0.5943, 0.5494, 0.857], ["O", 0.9565, 0.254, 0.8162], ["O", 0.8589, 0.6437, 0.7158], ["O", 0.7405, 0.8561, 0.858], ["Hf", 0.1759, 0.4721, 0.6802], ["Hf", 0.2385, 0.6661, 0.8659], ["O", 0.0107, 0.5195, 0.7581], ["O", 0.2509, 0.2271, 0.8086], ["Al", 0.9567, 0.5513, 0.7214], ["O", 0.197, 0.6427, 0.8132], ["O", 0.4878, 0.6652, 0.8033], ["O", 0.6503, 0.8051, 0.6511], ["O", 0.3432, 0.1771, 0.6499], ["Hf", 0.1457, 0.0204, 0.7895], ["Hf", 0.8801, 0.3202, 0.8526], ["O", 0.168, 0.3356, 0.6497], ["Al", 0.0926, 0.1587, 0.7201], ["Hf", 0.8753, 0.8124, 0.6845], ["Al", 0.7456, 0.5413, 0.8402], ["Al", 0.4203, 0.2525, 0.8203], ["O", 0.342, 0.1795, 0.9641], ["O", 0.854, 0.1966, 0.8861], ["O", 0.6579, 0.5821, 0.7598], ["O", 0.0948, 0.8905, 0.6966], ["Al", 0.553, 0.2783, 0.8839], ["Hf", 0.4633, 0.7085, 0.9316], ["O", 0.5757, 0.1571, 0.9057], ["O", 0.1317, 0.1005, 0.753], ["O", 0.9147, 0.0067, 0.7099], ["O", 0.1822, 0.3153, 0.8548], ["Al", 0.6509, 0.7232, 0.7811], ["O", 0.0812, 0.8126, 0.7858], ["O", 0.193, 0.8652, 0.6499], ["O", 0.9987, 0.9757, 0.9631], ["O", 0.5015, 0.4862, 0.6499], ["O", 0.2327, 0.1887, 0.6952], ["O", 0.3457, 0.6479, 0.6525], ["O", 0.0254, 0.5294, 0.9614], ["O", 0.6169, 0.8103, 0.9645], ["Al", 0.7521, 0.838, 0.8973], ["O", 0.7405, 0.718, 0.8135], ["O", 0.6805, 0.101, 0.8037], ["O", 0.3666, 0.733, 0.7567], ["O", 0.8214, 0.6718, 0.961], ["O", 0.3715, 0.4954, 0.6936], ["Al", 0.782, 0.003, 0.7341], ["O", 0.8598, 0.5326, 0.8067], ["Al", 0.5146, 0.6422, 0.6706], ["Al", 0.8917, 0.8658, 0.8365], ["Al", 0.5463, 0.9855, 0.6827], ["O", 0.0426, 0.7341, 0.9156], ["O", 0.4406, 0.6638, 0.8659], ["Al", 0.0458, 0.6383, 0.7937], ["O", 0.7196, 0.3745, 0.8609], ["O", 0.1982, 0.8184, 0.8646], ["O", 0.1481, 0.8254, 0.9641], ["O", 0.586, 0.4052, 0.8124], ["O", 0.9989, 0.4693, 0.6523], ["O", 0.3989, 0.1067, 0.798], ["O", 0.8953, 0.709, 0.8547], ["Al", 0.6647, 0.5546, 0.7205], ["Al", 0.8342, 0.0851, 0.7941], ["O", 0.8245, 0.1768, 0.6514], ["Al", 0.149, 0.6847, 0.9399], ["Al", 0.65, 0.5173, 0.9424], ["O", 0.3701, 0.8845, 0.7008], ["O", 0.6268, 0.1649, 0.6913]]}, "definitions": "The barrier for holes is the channel's valence edge less the insulator's, and that for electrons is the insulator's conduction edge less the channel's. By our own rule, the glass's valence edge passes over one filled level for every 20 anions, which in oxides usually puts it 0.2 to 0.7 eV under the highest, and with nitrogen can put it further. Its conduction edge passes over up to as many empty levels that are spread over fewer than ten atoms.", "run_times": ["r²SCAN and HSE06 on the channel's crystal (8 atoms): 8 s on 16 vCPUs (Intel Xeon).", "melt, quench and vibrations of the glass with PET-MAD, 6 runs (117 atoms): 940 to 1,363 s each on 4 vCPUs (Intel Xeon).", "r²SCAN relaxation of the glass in the DFT code, 6 runs (117 atoms): 84 to 136 s each on 16 vCPUs (AMD EPYC).", "levels of the glass in the DFT code, once with HSE06 and twice with dielectric-dependent PBE0, 6 runs (117 atoms): 218 to 411 s each on 16 vCPUs (AMD EPYC).", "melt and quench of the insulator on the channel with PET-MAD, 10 runs (284 atoms): 934 to 4,664 s each on 16 vCPUs (AMD EPYC, Intel Xeon).", "r²SCAN relaxation of the stack in the DFT code, 10 runs (380 atoms): 167 to 525 s each on 16 vCPUs (AMD EPYC)."]}